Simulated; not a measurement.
{"fragment": "SiH2I2", "formula": "SiH2I2", "covered_by": "Ta*, 27 in the cell, or 17.7 a nm²", "face": "TaSi₂(10-12)", "about": "Part of a network of reactions for the thermal atomic layer deposition of TaSi2 on itself. The slab was cut from the crystal at rev-vdW-DF2's lattice (a = 4.800, c = 6.586 Å), and is 7.6 Å thick, with its lowest 52% of atoms held and Si outermost. In rev-vdW-DF2 it had the lowest surface energy of 24 endings of 6 low-index faces that aren't polar, each in its smallest cell, at chemical potentials midway between those of the film's equilibria with its two neighbouring solids. In rev-vdW-DF2's tests of this slab with Cl, CO and an adatom, a finer k-mesh than the energies' moved an energy of adsorption by up to 0.009 eV (0.6%), a wider cell (where the site was the same) by 0.01 eV (0.7%), and more held layers by 0.06 eV (3.8%), where the percentages are of those energies' mean size.", "method": "Plane-wave PAW DFT in our DFT code. rev-vdW-DF2 made the structures and vibrations, from starts that learned potentials proposed, and r²SCAN+rVV10, optB88-vdW and RPBE are single points on those structures. optB88-vdW is close kin to rev-vdW-DF2, so their agreement shows little. RPBE has no dispersion, so it binds large fragments too weakly, to the slab and to each other. A star marks what is adsorbed. Energies are electronic, with no zero-point energy unless they say so. PET-MAD ran with D3 dispersion. The slab is Ta27Si60, with its lowest 45 atoms held, in a cell of 1.53 nm² by 30 Å, with a dipole correction. Its k-mesh is 2×2 shifted for structures and 3×3 shifted for energies, which are extrapolated from a Gaussian smearing of 0.2 eV. Each energy had a search for lower electronic states. rev-vdW-DF2's also tested for a magnet, and the other methods have spin only where it found one. In a bond or a structure the slab's atoms are marked (s) and the layer's (l), and z is from the slab's highest atom under the layer alone. Atoms count as bonded within 1.22 times the sum of their covalent radii plus 0.1 Å, and hollows of different stacking aren't told apart. The layer serves as the surface. Its atoms stay near their places in the lowest arrangement found in which all touch the slab, and none of the slab's moves by over about 1.8 Å. Each energy is taken against that layer alone. Whatever the equation names is added to the whole layer. Whether such a layer would form, or last at a process's temperature, isn't tested here.", "the_layer_alone_in_rev-vdW-DF2": {"copies_by_their_bonds": {"Ta to 1 Si": 9, "Ta to 3 Si and 1 Ta": 4, "Ta to 3 Si and 2 Ta": 3, "Ta to 2 Si and 1 Ta": 3, "Ta to 4 Si and 3 Ta": 3, "Ta to 5 Si and 2 Ta": 3, "Ta to 2 Si": 2}, "contacts_of_bonding_length_between_copies": {"Ta–Ta": 88}, "it_rebuilds_the_face": "It moves atoms of the slab by up to about 1.7 Å."}, "known_errors": ["Against 9 binding energies of H, O and small molecules on Ru, Rh and Ir, derived from measurements, the mean absolute error was 0.33 eV (29% of the mean size) in rev-vdW-DF2, 0.49 (43%) in r²SCAN+rVV10, 0.33 (29%) in optB88-vdW and 0.29 (25%) in RPBE. In rev-vdW-DF2, all of them were too strong. RPBE's error is mostly that of NH₃ and two alkanes, which it binds too weakly or not at all. In rev-vdW-DF2, 7 differences between them of over 0.2 eV (0.61 on average) were 25% off, and 100% had the right sign. So rev-vdW-DF2 missed our pass mark (0.2 eV and 25%, with differences under 50% off and 85% right in sign). Trends between faces are barely tested. No measured case had a halogen, a precursor or a large ligand, or was on Mo or a compound.", "That check is of clean faces. Among spectators only two values were checked, water's binding among O on Ru and CO's barrier to burning among O on Rh (with 0.44 of a layer, against the measured 0.5), and the mean absolute error was 0.18 eV (20% of the mean size) in rev-vdW-DF2, 0.33 (37%) in r²SCAN+rVV10, 0.18 (21%) in optB88-vdW and 0.27 (30%) in RPBE. These are too few for a pass.", "A lower arrangement may exist. A fragment that is no step's reactant has seldom had such a start.", "Of 161 random states and tops on covered faces, a search twice as long from another seed found one lower by over 0.1 eV for 29 (18%), by 1.12 eV at most, and only a higher one for 25. It found one for 1 of the 2 that had none.", "In 14 random cases with no spin in the narrower cells, VASP's r²SCAN+rVV10 gave the saddles' heights over their two ends within 0.008 eV of this program's on average (1.0% of their mean size), and 0.04 eV at worst."], "search": "The learned potential PET-MAD relaxed 112 starts, and then 64 changes to the lowest. The starts brought the free molecule down onto the layer, so a lower form may lie behind a barrier. Another learned potential relaxed the lowest again, with more starts. DFT relaxed 5 of the proposed structures.", "outcome": "No minimum was found in which it and the layer both stay whole. In rev-vdW-DF2 the lowest of the starts that broke gave SiH2* + 2 I*.", "run_times": ["a search for a fragment's layers with the learned potential PET-MAD (117 atoms): 2,686 s on 16 vCPUs (AMD EPYC).", "anneals by molecular dynamics, and relaxations with a learned potential, and not DFT (114 atoms): 105 s on one shared H100.", "relaxations with a learned potential, and not DFT, 2 runs (114 to 119 atoms): 2 to 36 s each on one shared H100.", "rev-vdW-DF2 relaxation of a slab in our DFT code, 9 runs (114 to 119 atoms): 230 to 2,004 s each on 16 vCPUs (AMD EPYC, Intel Xeon).", "rev-vdW-DF2 single point on a slab in our DFT code, with a search for lower electronic states, 2 runs (114 atoms): 63 to 702 s each on 16 vCPUs (AMD EPYC).", "a search for a fragment's poses with the learned potential PET-MAD (119 atoms): 1,289 s on 16 vCPUs (AMD EPYC).", "a run of our DFT code that needed more memory (114 atoms): 267 s on 16 vCPUs (Intel Xeon).", "rev-vdW-DF2 single point on a slab in our DFT code, with a search for lower electronic states (114 atoms): 355 s on 32 vCPUs (AMD EPYC).", "r²SCAN+rVV10 single point on a slab in our DFT code, with a search for lower electronic states (114 atoms): 875 s on 16 vCPUs (Intel Xeon).", "optB88-vdW single point on a slab in our DFT code, with a search for lower electronic states (114 atoms): 319 s on 16 vCPUs (Intel Xeon).", "RPBE single point on a slab in our DFT code, with a search for lower electronic states (114 atoms): 110 s on 16 vCPUs (AMD EPYC)."]}